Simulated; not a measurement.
{"formula": "BaNbTeO6", "space_group": "P-31c", "property": "Bader charges", "method": {"name": "r²SCAN, with Bader's analysis of the density", "program": "our DFT code", "known_error": "In our tests on over 100 crystals, our DFT code's and VASP's mean charges of an element differed by 0.01 e in the median, and by about 0.3 e at most, in perchlorates, where our DFT code's match a calculation with all the electrons."}, "notes": ["A Bader charge is not an oxidation state: in a salt it's usually smaller, and in an alloy it also counts how the atoms share the space.", "Our own script averages the atoms' charges, and gives any maximum of the density on a bond between two like atoms of a non-metal or metalloid to those atoms.", "Electrons between the atoms, as in an electride, count as an atom's unless the density has a maximum there.", "The values leave out spin–orbit coupling."], "caution": "The crystal's structure or ground state is in some doubt; see the notes after the results.", "values": {"mean_charges_e": {"Ba": 1.72, "Nb": 2.75, "Te": 2.95, "O": -1.24}, "mean_basin_volumes_Å3": {"Ba": 26.2, "Nb": 9.5, "Te": 10.7, "O": 16.4}}, "structure": {"cell": {"a": 5.436, "c": 11.316}, "sites": [["Ba", "2b", 0, 0, 0], ["Nb", "2c", "1/3", "2/3", 0.25], ["Te", "2d", "2/3", "1/3", 0.25], ["O", "12i", 0.0013, 0.3987, 0.1498]], "relaxed_in": "r²SCAN", "starting_structure": "a calculated one from the Alexandria database"}, "ground_state": {"method": "r²SCAN", "program": "our DFT code", "energy_above_hull_meV_per_atom": 130, "magnetic_order": "none"}, "notes_on_the_results": {"notes": ["The remaining notes are on the crystal's structure and ground state.", "By the formula's charges, its Te has a partly filled s shell, so in the real crystal those ions may split into two valences and open a gap. In our tests BaBiO₃, SrBiO₃ and BiO₂ were metals with one Bi site, but had gaps in lower forms with two."]}, "run_times": {"this_property": ["Our DFT code, r²SCAN single point with Bader charges (18 atoms, 405 k-points): 11 s on 16 vCPUs (AMD EPYC)."]}}